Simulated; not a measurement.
{"formula": "HfTe3", "space_group": "P2_1/m", "property": "dilute substitutional solute", "of": {"solute": "Ta"}, "method": {"name": "r²SCAN+rVV10 supercell, relaxed in a fixed cell and corrected for its strain", "program": "dft", "known_error": "In pure non-magnetic metals, plain r²SCAN missed 22 measured heats of solution by 0.13 eV on average and up to 0.5, 32 changes of volume by 0.6 Å³ and up to 3.8, with transition metals' the worst, and 18 bindings with a vacancy by 0.07 eV and up to 0.2, and all three heats at saturation were 0.3 to 0.7 eV too high; no compound was checked."}, "notes": ["One atom of Ta took the place of one of Hf or Te in a supercell of 48 atoms that repeats every 11.0 Å, and the atoms were relaxed in the fixed cell. Each of four unlike sites was calculated.", "An element's sites are numbered in the order in which the structure lists them.", "The values leave out spin–orbit coupling."], "structure": {"cell": {"a": 5.891, "b": 3.918, "c": 10.19, "beta": 98.04}, "sites": [["Hf", "2e", 0.2103, 0.25, 0.3334], ["Te", "2e", 0.0718, 0.25, 0.8291], ["Te", "2e", 0.5927, 0.25, 0.8346], ["Te", "2e", 0.7367, 0.25, 0.4487]], "relaxed_in": "r²SCAN+rVV10", "starting_structure": "a calculated one from the Materials Project"}, "values": {"replaces": "Hf", "heat_of_solution_from_its_element_eV": -1.31, "chemical_potential_of_the_replaced_atom_for_that_heat_from_its_element_eV": -2.89, "heat_of_solution_at_saturation_eV": 0.07, "change_of_volume_Å3_per_solute_atom": -5.1}, "ground_state": {"method": "r²SCAN+rVV10", "program": "dft", "energy_above_hull_meV_per_atom": 13, "magnetic_order": "none"}, "notes_on_the_results": {"notes": ["Its heat of solution on Hf is −1.31 eV, counted from bcc Ta (space group Im-3m), so dissolving it gives off heat. That is for the growth of the host that favours the solute most, with a chemical potential, counted from the element at 0 K, of −2.89 eV for Hf, in equilibrium with solid HfTe₅ from the Materials Project and solid HfTe₂ from the Materials Project. The heat would be 1.55 eV on Te1, 1.59 eV on Te2 and 3.95 eV on Te3, in the growth that favours each. At saturation the heat on Hf is 0.07 eV, with chemical potentials, counted from the elements at 0 K, of −1.38 eV for Ta and −2.89 eV for Hf, in equilibrium with solid HfTe₅ from the Materials Project, solid HfTe₂ from the Materials Project and solid TaTe₄ from the Materials Project. The higher the heat at saturation, the less dissolves.", "With the Ta on Hf, relaxing moves the nearest atoms: 8 Te by 0.06 Å inwards on average. The Ta ends 0.03 Å off the site, and as nearest neighbours has 8 Te at 2.87 to 3.11 Å. By the cell's stress and the host's bulk modulus, each atom of Ta would shrink the crystal by 5.1 Å³, or 18% of a mean atom's volume. The Ta has next to no moment.", "On Te1 the Ta would change the volume by +5.5 Å³, ends 1.74 Å off the site, and has 5 Te at 2.68 to 2.84 Å and 2 Hf at 3.07 Å. On Te2 it would change the volume by +6.3 Å³, ends 1.80 Å off the site, and has 5 Te at 2.68 to 2.84 Å and 2 Hf at 3.07 Å. On Te3 it would change the volume by −3.2 Å³, ends 0.95 Å off the site, and has 4 Te at 2.98 Å and 2 Hf at 3.15 Å.", "No site between the atoms was calculated. Each cell was relaxed again after the Ta had been pushed 0.3 Å off its place, so that no symmetry could hold it. That gained no more than 0.02 eV. A lower form may still have been missed. Zero-point motion and the entropy of vibrations are left out."]}, "run_times": {"this_property": ["Choice of a supercell: 2 s on 16 vCPUs (AMD EPYC).", "r²SCAN+rVV10 single point (8 atoms, 720 k-points): 20 s on 16 vCPUs (AMD EPYC).", "r²SCAN+rVV10 single point, 10 runs: from 19 s (8 atoms, 720 k-points) to 7.8 min (48 atoms, 120 k-points, spin-polarised) on 16 vCPUs (AMD EPYC), summing to 29 min.", "r²SCAN+rVV10 relaxation in a fixed cell, 14 runs (48 atoms, 16 k-points): from 57 s (4 steps) to 8.4 min (spin-polarised, 11 steps) on 16 vCPUs (AMD EPYC), summing to 34 min.", "Together these used 17 vCPU-hours.", "Its runs, timed or not, include those on the perfect crystal, but not any shared ones behind its elements' energies and its competing phases."]}}